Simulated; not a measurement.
{"formula": "Li2FeSiO4", "space_group": "Pmn2_1", "property": "lattice thermal conductivity", "of": {"temperature_K": 300}, "method": {"name": "the phonons' Boltzmann equation with three-phonon, four-phonon and isotope scattering but none by spins, and wave-like tunnelling between branches, on forces from r²SCAN+U", "program": "The DFT code, phono3py 4.13 and FourPhonon 1.3, with our own scripts for the force constants", "known_error": "In our test of r²SCAN near 300 K on 44 crystals that are bonded in three dimensions, it lay typically 13% above single crystals' measured values and 50% above polycrystals', and one in ten was off by a factor of 2. None of those was a metal or a magnet, or held hydrogen."}, "notes": ["The conductivity is a mean over directions, for the perfect lattice as it is at 0 K, whether or not that survives to this temperature.", "The force constants were fitted to the forces in 46 randomly displaced supercells, with Born charges found by perturbation theory with PBEsol+U, on the crystal as relaxed in that, with a U of 3.5 eV on Fe.", "The strongest bonds set the cubic forces' share, which says little of a loosely held atom.", "The carriers' medians are weighted by the heat that each mode carries, and that of the free path needn't be the product of the other two. These medians follow whichever modes still carry the heat, so more scattering can raise them.", "Branches are counted from the lowest at each wavevector.", "The phonons' mesh has 441 wavevectors, and a listed mode's share of the heat is that of all its equivalent wavevectors together. The modes nearest Γ also stand for the longer waves that the mesh misses, so their shares, and those of the lowest frequencies, depend on the mesh.", "Tunnelling between branches is in the conductivity, and is left out of the shares of the heat and of the medians.", "An element's sites are numbered in the order in which the structure lists them.", "The heat capacity and the diffusivity too are the vibrations' alone.", "Wavevectors q are in the reciprocal axes of the conventional cell.", "The remaining notes are on the crystal's structure and ground state.", "In our tests on oxides, the gap in r²SCAN with a U missed measured ones by 0.5 eV on average, and was about as often too wide as too narrow.", "r²SCAN+U can choose the wrong magnetic order, or give one to a crystal that really has none."], "caution": "The crystal's structure or ground state is in some doubt; see the notes after the results.", "structure": {"cell": {"a": 6.282, "b": 5.305, "c": 4.926}, "sites": [["Li", "4b", 0.25, 0.1689, 0], ["Fe", "2a", 0, 0.3211, 0.493], ["Si", "2a", 0, 0.6695, 0.0091], ["O", "2a", 0, 0.3737, 0.9115], ["O", "2a", 0, 0.6795, 0.3406], ["O", "4b", 0.2136, 0.8144, 0.898]], "relaxed_in": "r²SCAN+U (U = 2.5 eV on Fe)", "starting_structure": "a measured one from the Crystallography Open Database"}, "values": {"conductivity_W_per_m_K": 9.9, "conductivity_by_axis_W_per_m_K": {"a": 14, "b": 7.1, "c": 8.7}, "isotopically_pure_conductivity_W_per_m_K": 10, "conductivity_in_100_nm_grains_W_per_m_K": 5.9, "conductivity_by_axis_within_one_100_nm_grain_W_per_m_K": {"a": 8.8, "b": 3.9, "c": 4.9}, "frequency_below_which_heat_is_carried_in_100_nm_grains_cm-1": {"50%": 93, "90%": 237}, "percent_of_heat_by_the_lowest_three_branches_in_100_nm_grains": 63, "lattice_thermal_diffusivity_mm2_per_s": 3.6, "isochoric_heat_capacity_MJ_per_m3_K": 2.76, "heat_carriers": {"median_free_path_nm": 60, "median_speed_km_per_s": 3.5, "median_lifetime_ps": 14, "percent_of_heat_capacity_that_carries_half_the_heat": 0.69}, "frequency_below_which_heat_is_carried_cm-1": {"50%": 69, "90%": 182}, "percent_of_heat_by_frequency_cm-1": {"0 to 50": 28, "50 to 100": 44, "100 to 150": 13, "150 to 200": 7, "200 to 250": 3, "250 to 300": 2, "over 300": 3}, "percent_of_heat_by_branch": {"1": 30, "2": 26, "3": 21, "4": 2, "5": 6, "6": 5, "7 to 48": 11}, "modes_that_carry_the_most_heat": [{"branch": 3, "at": "q = (1/7, 0, 0)", "equivalent_wavevectors": 2, "frequency_cm-1": 64, "speed_km_per_s": 8.2, "lifetime_ps": 27, "percent_of_heat": 3.6}, {"branch": 1, "at": "q = (0, 0, 1/9)", "equivalent_wavevectors": 2, "frequency_cm-1": 24, "speed_km_per_s": 3.2, "lifetime_ps": 160, "percent_of_heat": 3.3}, {"branch": 1, "at": "q = (1/7, 0, 1/9)", "equivalent_wavevectors": 4, "frequency_cm-1": 39, "speed_km_per_s": 3.7, "lifetime_ps": 57, "percent_of_heat": 2.8}, {"branch": 3, "at": "q = (1/7, 0, 1/9)", "equivalent_wavevectors": 4, "frequency_cm-1": 80, "speed_km_per_s": 7.5, "lifetime_ps": 14, "percent_of_heat": 2.8}, {"branch": 3, "at": "q = (1/7, 1/7, 1/9)", "equivalent_wavevectors": 8, "frequency_cm-1": 94, "speed_km_per_s": 6.3, "lifetime_ps": 9.4, "percent_of_heat": 2.6}, {"branch": 2, "at": "q = (0, 1/7, 0)", "equivalent_wavevectors": 2, "frequency_cm-1": 33, "speed_km_per_s": 3.6, "lifetime_ps": 77, "percent_of_heat": 2.5}, {"branch": 2, "at": "q = (1/7, 1/7, 1/9)", "equivalent_wavevectors": 8, "frequency_cm-1": 53, "speed_km_per_s": 3.6, "lifetime_ps": 28, "percent_of_heat": 2.5}, {"branch": 1, "at": "q = (1/7, 0, 0)", "equivalent_wavevectors": 2, "frequency_cm-1": 30, "speed_km_per_s": 4.0, "lifetime_ps": 75, "percent_of_heat": 2.4}], "heat_capacity_weighted_anharmonic_linewidth_percent_of_frequency": 1.4, "cubic_forces_at_classical_thermal_displacements_percent_of_harmonic": 16, "four_phonon_percent_of_heat_carrying_phonons_scattering": 6, "tunnelling_percent_of_conductivity": 3}, "ground_state": {"method": "r²SCAN+U", "program": "dft", "energy_above_hull_meV_per_atom": 0, "magnetic_order": "antiferromagnetic"}, "notes_on_the_results": {"notes": ["The forces are those of the antiferromagnetic state that was calculated, at 0 K. Its spins or orbitals then have less symmetry than the crystal, so the fit averages the force constants over their domains, and misses the harmonic forces by 0.7%. Heat that the spins carry is left out, and so is their scattering of phonons. That scattering would lower the lattice's part, above all where the spins are disordered. In our test at 300 K, MnF₂, MnO and MnTe, and NiO and Fe₂O₃ with a U, came out at 0.7 to 1.4 times their measured conductivities, but Cr₂O₃ at 3.4 times.", "The conductivity would be 7% higher without four-phonon scattering, and unchanged in the relaxation-time approximation.", "Our own correction for the longest sound waves, which phono3py's mesh samples poorly, gives 17% of the conductivity.", "The grains' walls are taken to scatter every phonon. The conductivity in grains includes 0.32 W/(m K) of tunnelling, which was calculated again with the walls' scattering added to the modes' widths. The values by axis within one grain include tunnelling.", "Tunnelling isn't calculated again for the mean values without four-phonon scattering and with one isotope of each element, but is held at 0.32 W/(m K).", "By the fitted force constants, the lowest optical mode at Γ is 115 cm⁻¹, moving the atoms mostly along a, with 66% of its kinetic energy on Fe and 24% on O (24% on O3); and the lowest mode of the waves that double the cell, at q = (0, 1/2, 0), is 77 cm⁻¹, moving the atoms mostly along c, with 53% of its kinetic energy on Fe, 29% on O (11% on O3 and 11% on O1) and 14% on Si. A mode can be low because its atoms are heavy, so these shares needn't show which atom is held most loosely.", "A separate calculation of its harmonic spectrum, by frozen waves, found no imaginary mode at its own wavevectors.", "The remaining notes are on the crystal's structure and ground state.", "The lowest calculated mixture of competing phases rests on the fitted energy of Fe, with which that metal's compounds are usually off by 0.1 eV for each of its atoms, and seldom by over 0.3. Alloys and other metal-rich compounds of Fe are left out in r²SCAN+U, and one of them might lower the mixture."]}, "run_times": {"this_property": ["Drawing of randomly displaced supercells: 3 s on 4 vCPUs (AMD EPYC).", "r²SCAN+U single point, 50 runs (spin-polarised): from 29 s (96 atoms, 4 k-points) to 3.8 min (160 atoms, 2×2×2 k-mesh) on 16 vCPUs (AMD EPYC), summing to 50 min.", "PBEsol+U single point, 3 runs (32 atoms, spin-polarised): from 18 s (32 k-points) to 80 s (120 k-points) on 4 vCPUs (AMD EPYC 9R45), summing to 1.9 min.", "PBEsol+U search for the lowest filling of the orbitals (32 atoms, 8 k-points, spin-polarised, light settings): 33 s on 4 vCPUs (Intel Xeon 6975P-C).", "PBEsol+U relaxation (32 atoms, 32 k-points, spin-polarised, 6 steps): 49 s on 4 vCPUs (Intel Xeon 6975P-C).", "PBEsol+U single point with band energies, 2 runs (32 atoms, 120 k-points, spin-polarised): 52 s (bands at 5 k-points) and 1.7 min (bands at 91 k-points) on 4 vCPUs.", "PBEsol+U DFPT permittivity and Born charges with their ground state (32 atoms, 48 k-points, 64-point k-mesh for the field's response in a reduced basis, spin-polarised): 4.8 min on 16 vCPUs (AMD EPYC).", "phono3py and FourPhonon, phonon Boltzmann transport with three-phonon scattering and randomly sampled four-phonon processes, after a fit of force constants to given forces (16 atoms, 441 three-phonon q-points): 2.9 min on 16 vCPUs (Intel Xeon).", "Together these used 16 vCPU-hours."]}}